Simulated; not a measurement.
{"formula": "Pt3Sn2Ge2", "space_group": "C2/m", "property": "Mössbauer parameters", "of": {"nucleus": "119Sn"}, "method": {"name": "r²SCAN", "program": "dft", "known_error": "In our tests its isomer shifts missed 27 measured ones by 0.12 mm/s on average, and its splittings were typically a quarter off, and too large for tin(II)."}, "notes": ["The parameters are for atoms at rest. Velocities are for the γ ray of 23.87 keV. The splitting has the sign of eQVzz, for the excited level's tabulated quadrupole moment Q of −132 mb (Stone, IAEA, INDC(NDS)-0833, 2021).", "The isomer shift is against CaSnO₃ or SnO₂, from the density at the nucleus by a straight line that is fitted to the measured shifts of 27 sites. How well it ranks similar crystals hasn't been tested.", "Spin–orbit coupling is left out, which can move the gradients at and beside Pt and Sn. In our tests it moved some heavy elements' by next to nothing, and Bi's in Bi₂Se₃ by over half."], "values": {"sites": {"Sn": {"isomer_shift_mm_per_s": 2.09, "quadrupole_splitting_mm_per_s": 0.4, "Vzz_1e21_V_per_m2": -4.86, "asymmetry": 0.0, "Vzz_axis": "at 81° to its shortest bond (to Pt)"}}}, "structure": {"cell": {"a": 13.795, "b": 3.747, "c": 5.804, "beta": 112.52}, "sites": [["Pt", "2a", 0, 0, 0], ["Pt", "4i", 0.2352, 0, 0.7952], ["Sn", "4i", 0.4241, 0, 0.2329], ["Ge", "4i", 0.1761, 0, 0.3335]], "relaxed_in": "r²SCAN", "starting_structure": "a calculated one from the Alexandria database"}, "ground_state": {"method": "r²SCAN", "program": "dft", "energy_above_hull_meV_per_atom": 91, "magnetic_order": "none"}, "notes_on_the_results": {"notes": ["By Löwdin's projections, Sn's valence shell holds 1.55 s and 2.49 p electrons, of which the p orbital along the axis of Vzz holds 0.89 electrons, and the two across it 0.80 each on average. These counts move charge from anions to cations, so they compare only between sites with like neighbours, and to about 0.03 electron. In our tests an imbalance of under 0.2 electron followed the gradient poorly. In a few test crystals an s electron was worth about +3.6 mm/s of shift, and a p electron −0.4."]}, "run_times": {"this_property": ["r²SCAN single point with electric field gradients, 2 runs (7 atoms): 23 s (1,617 k-points) and 44 s (3,000 k-points) on 16 vCPUs (Intel Xeon).", "r²SCAN single point (7 atoms, 648 k-points): 18 s on 16 vCPUs (Intel Xeon).", "Together these used 23 vCPU-minutes."]}}